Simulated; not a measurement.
{"material": "amorphous SiO₂/largely crystalline HfO₂ with an oxide layer of 50% Sn and 50% Zr", "family": "dipole layers between amorphous silica and largely crystalline hafnia", "design": {"dopant": "Zr", "codopant": "Sn", "share": 50}, "added_cations_1e14_per_cm2": {"Sn": 3.63, "Zr": 3.63}, "method": "Learned potentials made this structure. NEP89 quenched the two films, and PET-MAD relaxed them, and then, with every mass set to 25 u, melted the middle of the stack at 5000 K, held it at 3200 K for 4.5 ps, cooled it to 1400 K in 9 ps and then to 100 K, and relaxed it. r²SCAN at 500 eV (PAW, Γ point, dipole correction) then relaxed it for up to 12 steps, towards 0.12 eV/Å. Atoms tagged 0 stayed where the potentials put them, and those tagged 2 moved as one body. The undoped stacks' and crystalline oxides' values were calculated beforehand in the DFT code, with the same PAW files. A threshold shift is the vacuum step of a blank, which is the same stack with a layer of HfO₂, less this stack's.", "check_against_measurements": "This method missed its check: for six elements, differences between mean shifts were 0.32 V off, where 0.25 was allowed and predicting no change gives 0.44. That supports a large change's direction, and not its size. The other quantities are unchecked. No measured shift was compared for Sn. No measured shift was compared for Zr.", "limits": "There is no silicon channel, gate metal or fixed charge, and the layer was put at the interface by hand. The potentials have no explicit long-range electrostatics. PET-MAD's energies favour large dipoles more than r²SCAN's do, so it probably exaggerates differences between layers. The slab's free faces can set its gap. The melt's height is fixed by an assumed volume for each oxide, which the added thickness mostly repeats.", "note": "This is one small glass. Its step scatters from glass to glass by 0.6 to 1.2 V, depending on the layer, so only the mean of many is a prediction. A state's shares are as the DFT code divides it among the atoms, and another division would give other shares.", "zero_of_the_shifts": "The blank only adds HfO₂ to HfO₂, which should shift nothing, yet its vacuum step lies 0.26 ± 0.05 V from that of the stack with no layer, for an unknown cause. So the zero of these shifts is unsure by about that much, and those from the blank were mostly more negative than the measured ones. This layer's mean shift is negative from the blank and positive from the stack with no layer, so the calculation doesn't show which way it moves a threshold.", "threshold_shift_of_all_cells_V": {"mean": -0.092, "standard_error": 0.066, "cells": 121, "mean_from_the_stack_with_no_layer": 0.193}, "r2SCAN": {"vacuum_step_hafnia_less_silica_eV": -1.38, "slab_gap_eV": 3.155, "highest_filled_state_shares": {"Si": 0.0, "O": 0.95, "Hf": 0.05, "Sn": 0.0, "Zr": 0.0}, "lowest_empty_state_shares": {"Si": 0.0, "O": 0.53, "Hf": 0.12, "Sn": 0.28, "Zr": 0.06}, "threshold_shift_V": -0.404, "largest_force_left_eV_per_angstrom": 0.088, "dopants": {"Sn": {"effective_coordination_number": 5.07, "oxygen_bond_angstrom": 2.045, "share_of_its_oxygens_on_Si": 0.28, "share_of_its_oxygens_on_Hf": 0.56}, "Zr": {"effective_coordination_number": 4.76, "oxygen_bond_angstrom": 2.066, "share_of_its_oxygens_on_Si": 0.5, "share_of_its_oxygens_on_Hf": 0.45}}, "Si_O_Si_bridges": 40, "oxygens_on_one_Si": 16, "O_O_bonds": 0}, "structure_from_the_learned_potentials": {"cell_angstrom": [10.5, 10.5, 30.0], "elements": "Si Si Si O O Si O Si O O O O O Si O Si O Si O O O Si O O Si O O O O O Si Si Si O Si Si O Si O O O O Si O Si O O O O O Si Si O O O Si Si O O O Si O O Si O O O O O O O O O O Hf O Hf Hf Hf O O Hf O O O O O O Hf Hf O Hf Hf O O Hf Hf O O Hf Hf Hf O O O Hf O Hf O Hf Hf O O O O O Hf O O Hf O O O O O O O O O O Hf O O O O O Hf O O Hf O O O Hf O Sn O O Sn O Zr O Sn O O O Sn O O Zr Zr O O O O O O Zr", "tags": "011111111000010101011101111100100011001111100111110000000001000010010111211122221121122112212122121221212111221211121122111121211211222121222221111111111111111111111111", "positions_angstrom": [[6.223, 4.49, 6.843], [6.47, 4.581, 9.916], [8.465, 2.492, 11.065], [2.111, 2.541, 15.009], [5.059, 9.853, 12.782], [1.796, 5.973, 10.513], [1.091, 4.839, 9.64], [9.012, 8.121, 13.678], [9.214, 8.473, 15.258], [4.187, 0.811, 6.192], [7.568, 8.087, 6.294], [6.368, 3.982, 8.371], [7.666, 4.291, 6.095], [1.362, 7.127, 16.76], [9.73, 7.758, 7.775], [3.607, 2.03, 14.779], [4.166, 2.169, 8.386], [4.909, 0.927, 12.327], [9.373, 4.705, 8.029], [9.709, 3.111, 10.235], [3.727, 1.578, 13.223], [1.056, 9.786, 12.846], [4.89, 8.663, 6.647], [9.701, 6.186, 18.884], [6.121, 9.248, 13.839], [7.105, 6.081, 10.231], [5.192, 8.338, 14.87], [6.241, 1.759, 12.668], [3.679, 10.112, 8.486], [10.27, 10.38, 7.503], [7.285, 10.284, 9.76], [9.988, 9.17, 8.516], [6.169, 7.696, 7.103], [6.127, 0.39, 8.668], [6.314, 7.545, 10.296], [4.444, 5.684, 11.689], [9.416, 6.224, 5.745], [9.2, 7.764, 6.24], [9.139, 6.517, 13.582], [2.822, 5.47, 11.663], [10.135, 8.969, 12.864], [0.951, 3.339, 20.623], [1.593, 8.279, 10.378], [8.571, 9.499, 9.194], [10.389, 3.931, 9.042], [2.65, 7.182, 9.738], [7.943, 1.038, 10.546], [7.283, 3.54, 10.797], [0.672, 7.059, 11.036], [7.456, 8.523, 13.307], [9.216, 4.729, 6.399], [3.746, 9.859, 6.866], [6.428, 7.874, 8.726], [5.076, 3.48, 6.237], [2.205, 9.547, 6.325], [0.645, 10.102, 6.169], [0.906, 2.618, 6.5], [0.977, 9.071, 9.137], [0.717, 1.18, 5.697], [5.014, 7.162, 11.218], [3.995, 2.358, 6.766], [5.842, 6.102, 6.804], [2.51, 2.918, 6.374], [4.596, 0.791, 9.149], [4.517, 0.943, 10.752], [0.59, 2.769, 8.12], [10.373, 3.712, 5.823], [1.94, 9.322, 11.557], [10.183, 8.895, 5.474], [6.692, 9.095, 10.762], [6.584, 0.049, 14.723], [7.069, 6.419, 15.58], [9.67, 4.69, 22.704], [7.85, 0.862, 20.855], [6.002, 0.554, 16.605], [5.957, 9.108, 19.62], [0.921, 0.555, 22.997], [6.17, 8.464, 24.094], [2.666, 3.217, 24.096], [6.17, 9.938, 22.704], [4.441, 3.353, 20.558], [9.713, 2.224, 20.378], [6.169, 1.965, 22.511], [6.001, 1.061, 18.639], [4.451, 0.809, 20.86], [4.418, 1.92, 24.469], [0.92, 1.926, 24.469], [9.885, 3.441, 15.232], [8.076, 4.921, 19.014], [9.67, 3.219, 24.096], [2.671, 9.94, 22.71], [9.814, 7.455, 20.467], [6.167, 3.216, 24.095], [2.686, 7.244, 15.8], [0.92, 7.174, 24.469], [9.673, 8.468, 24.098], [6.186, 2.364, 20.35], [2.67, 1.968, 22.51], [1.108, 8.827, 16.971], [4.419, 0.554, 22.995], [4.417, 5.802, 22.989], [7.826, 10.079, 19.278], [6.173, 7.214, 22.507], [4.743, 6.2, 20.397], [7.916, 1.921, 24.467], [0.922, 4.994, 19.236], [1.826, 6.404, 18.118], [2.682, 2.32, 20.371], [7.921, 7.171, 24.462], [0.919, 5.807, 22.993], [6.406, 7.368, 20.47], [0.916, 4.368, 24.522], [8.923, 1.299, 18.609], [0.778, 5.976, 20.906], [7.376, 1.979, 16.218], [4.418, 4.362, 24.517], [6.046, 7.463, 16.906], [2.904, 8.857, 19.275], [9.676, 1.97, 22.512], [2.67, 8.466, 24.096], [1.953, 9.51, 14.189], [6.932, 6.739, 18.535], [0.784, 0.816, 20.653], [6.2, 3.938, 18.848], [7.918, 4.363, 24.518], [7.919, 6.024, 20.856], [9.672, 9.94, 22.709], [8.14, 8.603, 20.612], [9.678, 9.311, 18.592], [6.169, 4.687, 22.704], [1.196, 9.832, 19.2], [9.14, 0.723, 14.702], [4.421, 7.169, 24.462], [2.668, 7.217, 22.509], [9.68, 7.22, 22.51], [8.005, 3.391, 20.456], [7.918, 5.802, 22.991], [2.682, 0.95, 18.859], [2.666, 4.69, 22.707], [7.919, 0.552, 22.996], [4.422, 9.61, 24.521], [7.918, 9.612, 24.521], [0.922, 9.616, 24.526], [4.283, 10.154, 19.19], [0.13, 6.296, 16.098], [7.632, 1.967, 14.068], [0.731, 8.715, 20.674], [7.335, 4.024, 14.386], [0.356, 1.818, 14.472], [4.783, 9.285, 17.211], [5.658, 4.88, 14.945], [4.882, 5.824, 17.019], [9.186, 2.61, 17.028], [0.161, 1.154, 16.581], [2.713, 3.952, 18.837], [4.978, 4.636, 10.57], [4.455, 4.894, 18.924], [4.705, 3.139, 15.248], [0.84, 0.881, 12.807], [9.015, 5.408, 15.246], [9.599, 9.844, 16.55], [4.918, 5.426, 13.226], [8.94, 2.438, 12.616], [9.938, 3.604, 18.698], [8.281, 4.487, 17.027], [4.028, 0.71, 15.729], [7.456, 9.651, 17.182], [3.296, 9.069, 15.528]]}, "structure_after_r2SCAN": {"cell_angstrom": [10.5, 10.5, 30.0], "elements": "Si Si Si O O Si O Si O O O O O Si O Si O Si O O O Si O O Si O O O O O Si Si Si O Si Si O Si O O O O Si O Si O O O O O Si Si O O O Si Si O O O Si O O Si O O O O O O O O O O Hf O Hf Hf Hf O O Hf O O O O O O Hf Hf O Hf Hf O O Hf Hf O O Hf Hf Hf O O O Hf O Hf O Hf Hf O O O O O Hf O O Hf O O O O O O O O O O Hf O O O O O Hf O O Hf O O O Hf O Sn O O Sn O Zr O Sn O O O Sn O O Zr Zr O O O O O O Zr", "tags": "011111111000010101011101111100100011001111100111110000000001000010010111211122221121122112212122121221212111221211121122111121211211222121222221111111111111111111111111", "positions_angstrom": [[6.223, 4.49, 6.843], [6.442, 4.585, 9.913], [8.433, 2.506, 11.06], [1.816, 2.402, 14.938], [4.807, 9.76, 12.774], [1.769, 5.961, 10.493], [1.115, 4.815, 9.609], [8.797, 8.006, 13.619], [8.942, 8.381, 15.197], [4.187, 0.811, 6.192], [7.568, 8.087, 6.294], [6.368, 3.982, 8.371], [7.666, 4.291, 6.095], [1.029, 7.046, 16.756], [9.73, 7.758, 7.775], [3.335, 1.965, 14.714], [4.166, 2.169, 8.386], [4.726, 0.846, 12.315], [9.373, 4.705, 8.029], [9.684, 3.146, 10.253], [3.528, 1.536, 13.157], [0.816, 9.719, 12.827], [4.89, 8.663, 6.647], [9.341, 6.05, 18.815], [5.924, 9.11, 13.765], [7.077, 6.081, 10.244], [5.002, 8.14, 14.749], [6.08, 1.631, 12.656], [3.679, 10.112, 8.486], [10.27, 10.38, 7.503], [7.284, 10.289, 9.756], [9.988, 9.17, 8.516], [6.169, 7.696, 7.103], [6.127, 0.39, 8.668], [6.292, 7.551, 10.294], [4.397, 5.689, 11.667], [9.416, 6.224, 5.745], [9.2, 7.764, 6.24], [8.92, 6.399, 13.547], [2.777, 5.471, 11.655], [9.934, 8.836, 12.802], [0.588, 3.209, 20.565], [1.536, 8.253, 10.384], [8.571, 9.499, 9.194], [10.389, 3.931, 9.042], [2.629, 7.188, 9.76], [7.942, 1.039, 10.552], [7.224, 3.525, 10.803], [0.603, 7.012, 10.983], [7.249, 8.396, 13.203], [9.216, 4.729, 6.399], [3.746, 9.859, 6.866], [6.428, 7.874, 8.726], [5.076, 3.48, 6.237], [2.205, 9.547, 6.325], [0.645, 10.102, 6.169], [0.906, 2.618, 6.5], [0.977, 9.071, 9.137], [0.717, 1.18, 5.697], [4.986, 7.167, 11.213], [3.995, 2.358, 6.766], [5.842, 6.102, 6.804], [2.51, 2.918, 6.374], [4.596, 0.791, 9.149], [4.422, 0.902, 10.735], [0.59, 2.769, 8.12], [10.373, 3.712, 5.823], [1.813, 9.247, 11.623], [10.183, 8.895, 5.474], [6.659, 9.111, 10.751], [6.349, -0.129, 14.701], [6.859, 6.335, 15.604], [9.271, 4.548, 22.638], [7.453, 0.73, 20.797], [5.712, 0.44, 16.527], [5.553, 8.909, 19.449], [0.522, 0.414, 22.93], [5.771, 8.322, 24.027], [2.267, 3.075, 24.03], [5.771, 9.796, 22.638], [4.064, 3.214, 20.501], [9.348, 2.083, 20.327], [5.77, 1.823, 22.445], [5.66, 0.923, 18.564], [4.078, 0.651, 20.769], [4.019, 1.779, 24.403], [0.521, 1.784, 24.403], [9.591, 3.29, 15.214], [7.699, 4.779, 18.948], [9.27, 3.077, 24.03], [2.272, 9.798, 22.644], [9.406, 7.334, 20.404], [5.768, 3.074, 24.029], [2.338, 7.293, 15.788], [0.521, 7.032, 24.403], [9.274, 8.326, 24.032], [5.8, 2.236, 20.292], [2.271, 1.826, 22.444], [0.604, 8.657, 17.069], [4.02, 0.412, 22.929], [4.018, 5.66, 22.923], [7.419, 9.931, 19.255], [5.774, 7.072, 22.441], [4.357, 6.06, 20.282], [7.516, 1.779, 24.401], [0.559, 4.874, 19.183], [1.539, 6.255, 18.064], [2.315, 2.188, 20.313], [7.522, 7.029, 24.396], [0.52, 5.665, 22.927], [6.014, 7.222, 20.413], [0.517, 4.226, 24.456], [8.549, 1.15, 18.542], [0.372, 5.849, 20.841], [7.102, 1.841, 16.142], [4.019, 4.22, 24.451], [5.824, 7.422, 16.89], [2.55, 8.722, 19.21], [9.277, 1.828, 22.446], [2.271, 8.324, 24.03], [1.617, 9.548, 14.24], [6.623, 6.597, 18.496], [0.392, 0.675, 20.601], [5.803, 3.82, 18.763], [7.519, 4.221, 24.452], [7.531, 5.88, 20.79], [9.273, 9.798, 22.643], [7.707, 8.471, 20.606], [9.247, 9.168, 18.621], [5.77, 4.546, 22.638], [0.818, 9.667, 19.169], [8.869, 0.586, 14.582], [4.022, 7.027, 24.396], [2.269, 7.075, 22.443], [9.281, 7.078, 22.444], [7.626, 3.246, 20.373], [7.519, 5.66, 22.925], [2.287, 0.813, 18.795], [2.268, 4.548, 22.641], [7.52, 0.41, 22.93], [4.023, 9.469, 24.454], [7.519, 9.47, 24.455], [0.523, 9.474, 24.46], [3.896, 10.038, 19.071], [-0.154, 6.168, 16.061], [7.442, 1.918, 14.028], [0.361, 8.554, 20.633], [7.072, 3.933, 14.368], [0.067, 1.682, 14.407], [4.431, 9.19, 17.064], [5.413, 4.818, 14.959], [4.587, 5.779, 16.948], [8.881, 2.475, 16.999], [-0.182, 1.001, 16.548], [2.352, 3.808, 18.77], [4.941, 4.645, 10.55], [4.066, 4.799, 18.783], [4.373, 3.117, 15.206], [0.546, 0.801, 12.706], [8.744, 5.29, 15.202], [9.263, 9.706, 16.55], [4.815, 5.432, 13.214], [8.814, 2.47, 12.643], [9.598, 3.454, 18.653], [7.948, 4.334, 16.973], [3.782, 0.64, 15.63], [7.089, 9.446, 17.134], [3.172, 8.965, 15.314]]}, "run_times": ["melt and quench of 2 cells with the learned potential PET-MAD, 64 runs (168 atoms): 2,034 to 7,077 s each on 4 vCPUs (AMD EPYC, Intel Xeon).", "r²SCAN relaxation, 127 runs (168 atoms): 129 to 1,223 s each on 16 vCPUs (AMD EPYC, Intel Xeon).", "HSE06 single point, 4 runs (168 atoms): 592 to 696 s each on 16 vCPUs (AMD EPYC, Intel Xeon)."]}